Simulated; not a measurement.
{"formula": "Li7Ba2CuN4", "space_group": "Imm2", "property": "Bader charges", "method": {"name": "r²SCAN, with Bader's analysis of the density", "program": "our DFT code", "known_error": "In our tests on over 100 crystals, our DFT code's and VASP's mean charges of an element differed by 0.01 e in the median, and by about 0.3 e at most, in perchlorates, where our DFT code's match a calculation with all the electrons."}, "notes": ["Sites are numbered by element in the order of the structure's list, and are given only where an element's atoms differ by 0.05 e or more.", "A Bader charge is not an oxidation state: in a salt it's usually smaller, and in an alloy it also counts how the atoms share the space.", "Our own script averages the atoms' charges, and gives any maximum of the density on a bond between two like atoms of a non-metal or metalloid to those atoms."], "values": {"mean_charges_e": {"Li": 0.85, "Ba": 1.25, "Cu": 0.15, "N": -2.14}, "charges_of_unlike_sites_e": {"N1": -2.29, "N2": -1.73, "N3": -2.31, "N4": -2.25}, "mean_basin_volumes_Å3": {"Li": 3.6, "Ba": 28.0, "Cu": 21.5, "N": 25.5}}, "structure": {"cell": {"a": 3.735, "b": 3.849, "c": 28.437}, "sites": [["Li", "2a", 0, 0, 0], ["Li", "2a", 0, 0, 0.1543], ["Li", "2a", 0, 0, 0.4731], ["Li", "2a", 0, 0, 0.6781], ["Li", "2b", 0, 0.5, 0.4035], ["Li", "2b", 0, 0.5, 0.7207], ["Li", "2b", 0, 0.5, 0.93], ["Ba", "2a", 0, 0, 0.5766], ["Ba", "2b", 0, 0.5, 0.8267], ["Cu", "2b", 0, 0.5, 0.2502], ["N", "2a", 0, 0, 0.3972], ["N", "2a", 0, 0, 0.7527], ["N", "2b", 0, 0.5, 0.0038], ["N", "2b", 0, 0.5, 0.6463]], "relaxed_in": "r²SCAN", "starting_structure": "a calculated one, made by putting other elements into a structure from the Materials Project or the Crystallography Open Database and relaxing it with the learned potential PET-OMat"}, "ground_state": {"method": "r²SCAN", "program": "our DFT code", "energy_above_hull_meV_per_atom": 10, "magnetic_order": "none"}, "notes_on_the_results": {"notes": ["The remaining notes are on the crystal's structure and ground state.", "At its size, the gap in r²SCAN is typically 20 to 40% too narrow, by our tests, and can be under half the real one."]}, "run_times": {"this_property": ["Our DFT code, r²SCAN single point with Bader charges (14 atoms, 192 k-points): 15 s on 4 vCPUs (AMD EPYC)."]}}